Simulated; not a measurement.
{"formula": "Ba4PtTi2O10", "space_group": "Cmce", "property": "point defect", "of": {"defect": "Nb on Ti's site"}, "method": {"name": "HSE06 supercell at one k-point, with the atoms held where r²SCAN left them after a search in PBEsol, and corrected for its size", "program": "VASP 6.6.1, with our DFT code for the band gap and the permittivities, and pydefect 0.10.1 for the correction"}, "notes": ["Charges from +1 to −1 were calculated, in a supercell of 102 atoms whose images lie 11.0 Å apart. There, at one mean-value k-point, away from Γ, VASP relaxed eleven defect structures with PBEsol, and then, with r²SCAN, the best at each charge that the defect held. A relaxation stops, often at its first step in the second functional, once it is predicted to gain under 4 meV more in the first or 8 meV in the second, and that gain is counted. One that runs out of steps may have up to 50 meV left. The size correction (after Kumagai and Oba) uses a static permittivity of 17 to 35 by axis.", "Where Nb has a partly filled d or f shell, its levels are less sure, since its structures and spins come from semilocal functionals, and a hybrid too can misplace such a shell.", "Each charge's spin was chosen at a k-point that splits degenerate levels, and in PBEsol unless another came close there, so a higher one may be the true one. Only the nearest neighbours are listed, so longer bonds may be left out.", "In such a compound of Pt and Ti, HSE06's gap may be too wide as well as too narrow, and the levels' depths err with it.", "The remaining notes are on the crystal's structure and ground state.", "In our tests on compounds of Rh, Ir, Pd, Pt or Au with oxygen or a halogen, the gap in r²SCAN was typically 30 to 50% narrower than HSE06's, which may itself be too wide.", "With spin–orbit coupling a gap in r²SCAN is usually too narrow, so it needn't be nearer the real one than the gap without."], "caution": "The crystal's structure or ground state is in some doubt; see the notes after the results.", "structure": {"cell": {"a": 5.786, "b": 13.403, "c": 13.134}, "sites": [["Ba", "8f", 0, 0.0306, 0.3593], ["Ba", "8f", 0, 0.2346, 0.1049], ["Pt", "4a", 0, 0, 0], ["Ti", "8f", 0, 0.1368, 0.8444], ["O", "8e", 0.25, 0.3767, 0.25], ["O", "8f", 0, 0.0352, 0.151], ["O", "8f", 0, 0.2302, 0.351], ["O", "16g", 0.2251, 0.1095, 0.9615]], "relaxed_in": "r²SCAN", "starting_structure": "a calculated one from the Materials Project"}, "values": {"host_band_gap_eV": 3.71, "stable_charges": [1, -1], "transition_levels": [{"charges": "+1/-1", "above_valence_band_eV": 2.47, "below_conduction_band_eV": 1.23}]}, "ground_state": {"method": "r²SCAN", "program": "our DFT code", "energy_above_hull_meV_per_atom": 0, "magnetic_order": "none"}, "notes_on_the_results": {"notes": ["VASP then ran HSE06 on three of the defect's structures and on the perfect cell, with the atoms held. Those are the states that were stable in r²SCAN or might become so, with any other spin that lay lowest in PBEsol but that neither of the two could hold, and the hybrid hasn't tested any other charge. The valence-band top is the perfect cell's highest level, moved by r²SCAN's step from its k-point to the true top, and the gap of 3.7 eV is HSE06's by our DFT code. These values leave out spin–orbit coupling, which narrows the ground state's gap by 0.11 eV.", "As the Fermi level rises through the gap, the defect's charge goes from +1 to −1. (+1/−1) lies 2.47 eV above the valence-band top and 1.23 eV below the conduction-band bottom. It takes more than one electron at once (negative U), and there the charge 0 lies 0.29 eV higher.", "Counting from the valence-band top, the study from r²SCAN's energies, in the same gap, has (+1/−1) at 2.47 eV.", "At a charge of +1, it has 6 O at 1.87 to 2.24 Å, where Ti had 6 O at 1.78 to 2.31 Å. At a charge of −1, it has 6 O at 1.90 to 2.21 Å, where Ti had 6 O at 1.78 to 2.31 Å, and 2 O atoms have moved 0.6 to 0.8 Å off their sites.", "The remaining notes are on the crystal's structure and ground state.", "The ground state's band edges weren't searched for again with spin–orbit coupling, so its gap with that may be too wide."], "on_the_method": {"known_error": "Twenty donors' levels were 0.13 eV from measured ones on average, but the eight deeper than 0.1 eV were 0.3 off and the worst 1.2."}}, "run_times": {"this_property": ["Our DFT code, HSE06 single point with band energies (34 atoms, 24 k-points, bands at 1 k-point): 3.3 min on 32 vCPUs (AMD EPYC).", "Our DFT code, r²SCAN single point with band energies (34 atoms, 75 k-points, bands at 4 k-points): 15 s on 16 vCPUs (AMD EPYC).", "Our DFT code, r²SCAN DFPT Γ-point phonons, permittivity and Born charges with their ground state (34 atoms, 30 k-points, further k-points of its own for the field's response): 3.3 min on 16 vCPUs (AMD EPYC).", "pydefect, finite-size charge corrections, 12 runs: 2 to 4 s each on 4 vCPUs (AMD EPYC), summing to 36 s.", "Its runs, timed or not, include those on the perfect crystal, and the semilocal search for the defect's structures."]}}